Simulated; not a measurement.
{"material": "amorphous Ge₅S₇₁Se₂₄", "family": "infrared chalcogenide glasses", "design": {"base": "S", "second": "Se", "second_percent": 24, "third": "Ge", "third_percent": 5, "fourth": null, "fourth_percent": 0}, "nominal_atomic_percent": {"Ge": 5.0, "S": 71.0, "Se": 24.0}, "method": "One cell of this glass, which learned potentials quenched from the melt and DFT then relaxed. One cell's values scatter about the glass's. The melts were cooled under a load, which was chosen to bring six trial glasses near their measured densities. So fast a quench leaves more disorder than a real glass has, and the composition may really crystallise or unmix. VASP then calculated the cells in r²SCAN+rVV10 at one k-point, without spin. A learned potential proposes how the ions follow a strain or a field, and directions in which it slides are pinned. That can leave one cell's modulus a fifth too high. The moduli are Voigt's averages, an upper bound. Neighbours are counted within 0.4 Å of the sum of their covalent radii but not across four-membered rings, and their means are over the atoms. The mean bond length averages each kind of bond's median. The formation energy is from the elements' crystals and molecules, with no correction. The electrons' responses are plain r²SCAN's. The spectrum is of independent electrons on a finer mesh, with the empty bands raised by HSE06's shift. Tauc's line is fitted where α is 100,000 to 400,000 per cm. The index is at 1550 nm, from that spectrum alone. The index leaves out the defects' absorption, below the Tauc gap or under 0.25 eV in r²SCAN. A nearly gapless cell's index can be a fifth from the others'.", "check_against_measurements": {"summary": "Against measurements on chalcogenide films and glasses, this method's mean error, and its root-mean-square error in a change, were: density 3% low and 4% (32 cases, and 1 with no value); Young's modulus 14% low and 20% (32 cases); index 7% high and 11% (18 cases); dielectric constant κ 4% high and 24% (8 cases, and 2 with no value); Tauc gap 22% low and 29% (27 cases). Over amorphous materials of all sorts, they were 1% high and 2% for 50 bond lengths, and 1% high and 13% for 53 coordination numbers. Between like materials the Tauc gap did no better than predicting no change. There were too few cases to judge dielectric constant κ. No formation energy or thermal conductivity was compared.", "properties": {"density": {"bar": "met", "least_change_taken_as_resolved": "10%"}, "Young's modulus": {"bar": "missed, with an error in a change of 20%, against a bar of 13% and 44% for predicting no change", "least_change_taken_as_resolved": "22%"}, "refractive index": {"bar": "missed, with an error in a change of 11%, against a bar of 3.5% and 22% for predicting no change", "least_change_taken_as_resolved": "13%"}, "mean bond length": {"bar": "missed, with an error in a change of 2.7% among films, against a bar of 2% and 22% for predicting no change", "least_change_taken_as_resolved": "4%"}, "mean coordination number": {"bar": "missed, with an error in a change of 13% (15% among films), against a bar of 10% and 69% for predicting no change", "least_change_taken_as_resolved": "17%"}}, "failed": {"Tauc gap, between like materials": "an error in a change of 29%, against a bar of 9% and 24% for predicting no change"}}, "atoms_in_the_cell": {"Ge": 5, "S": 71, "Se": 24}, "density_g_per_cm3": 2.585, "mean_coordination": 2.1, "mean_bond_length_angstrom": 2.162, "formation_energy_ev_per_atom": 0.044, "static_dielectric_constant": 4.97, "refractive_index": 2.106, "tauc_gap_ev": 2.271, "electronic_dielectric_constant": 4.514, "hse06_gap_between_levels_at_gamma_ev": 2.555, "failures": ["It gave no elastic constants. They came out unstable, which this method's noise can cause."], "structure_from_the_learned_potential": {"cubic_cell_side_angstrom": 14.393, "positions_angstrom": {"Ge": [[10.942, 6.078, 0.506], [1.612, 11.869, 6.785], [12.906, 2.386, 8.709], [13.928, 11.099, 0.662], [0.411, 3.457, 6.017]], "S": [[13.167, 10.72, 2.746], [11.302, 0.273, 11.888], [0.04, 1.759, 3.088], [10.763, 6.467, 6.954], [10.369, 8.266, 4.213], [6.287, 13.405, 8.955], [8.484, 10.039, 9.888], [1.826, 0.075, 12.563], [12.819, 13.973, 10.535], [6.973, 0.013, 4.185], [3.23, 0.034, 4.39], [13.264, 13.186, 0.075], [4.5, 10.161, 7.374], [7.976, 12.664, 12.726], [3.284, 11.509, 8.281], [13.799, 7.865, 0.031], [9.472, 0.804, 6.179], [13.058, 9.613, 13.616], [11.695, 9.374, 5.321], [8.918, 8.719, 0.061], [3.91, 12.494, 4.281], [4.461, 9.027, 1.138], [8.428, 4.293, 5.822], [10.01, 11.786, 6.854], [3.835, 1.053, 9.777], [7.775, 13.271, 0.228], [9.793, 11.536, 12.72], [5.046, 8.947, 11.399], [2.032, 14.366, 0.268], [8.513, 1.352, 4.482], [11.55, 3.398, 7.266], [5.531, 9.534, 4.155], [12.401, 3.159, 10.78], [3.98, 14.319, 0.579], [12.255, 0.19, 8.704], [5.674, 7.975, 9.735], [10.697, 9.871, 7.057], [9.2, 9.654, 3.207], [2.654, 11.37, 13.647], [5.926, 5.033, 3.88], [1.709, 10.729, 1.014], [13.76, 7.565, 10.684], [11.86, 13.462, 1.57], [5.255, 14.139, 10.569], [13.378, 2.169, 4.783], [8.385, 1.513, 7.837], [8.901, 6.885, 0.953], [11.543, 6.37, 12.755], [4.887, 2.38, 8.646], [0.501, 9.065, 7.88], [14.082, 10.872, 7.379], [10.006, 9.937, 1.358], [8.172, 14.279, 9.046], [9.955, 5.551, 11.746], [7.965, 5.109, 3.999], [6.523, 8.173, 5.289], [3.076, 0.331, 6.423], [11.699, 5.27, 8.259], [2.453, 4.938, 3.807], [12.533, 2.974, 0.379], [0.609, 2.891, 8.19], [12.631, 7.222, 1.565], [8.495, 6.919, 11.514], [0.23, 5.769, 10.535], [6.168, 9.19, 2.192], [2.215, 3.529, 12.15], [1.199, 14.059, 6.994], [10.729, 1.991, 10.981], [7.496, 3.735, 13.06], [5.325, 5.839, 0.512], [14.153, 5.6, 5.598]], "Se": [[4.761, 5.675, 12.684], [1.728, 6.5, 5.178], [14.25, 3.457, 1.664], [2.099, 11.229, 4.551], [4.547, 12.11, 14.277], [6.749, 2.269, 0.102], [7.538, 3.119, 10.935], [7.982, 12.464, 3.921], [2.686, 3.282, 5.257], [7.92, 11.614, 6.125], [8.568, 6.014, 7.212], [5.301, 6.366, 5.585], [8.643, 0.896, 0.555], [0.842, 9.111, 10.064], [13.05, 12.859, 3.317], [10.743, 3.85, 1.338], [3.72, 6.922, 1.444], [0.668, 1.828, 12.088], [4.07, 8.162, 8.219], [0.957, 5.195, 12.676], [10.075, 11.446, 10.567], [3.51, 7.525, 12.218], [9.362, 8.05, 9.727], [5.656, 4.073, 9.831]]}}, "structure_relaxed_by_dft": {"cubic_cell_side_angstrom": 14.283, "positions_angstrom": {"Ge": [[11.0, 5.862, 0.521], [1.591, 11.898, 6.774], [12.84, 2.374, 8.741], [13.871, 10.943, 0.864], [0.238, 3.608, 5.987]], "S": [[13.009, 10.578, 2.906], [11.044, 0.264, 11.772], [14.265, 1.69, 3.194], [10.518, 6.375, 7.029], [10.295, 8.163, 4.36], [6.299, 13.3, 8.825], [8.301, 10.053, 9.853], [2.041, 0.175, 12.519], [12.728, 14.015, 10.656], [7.074, 0.027, 4.209], [3.145, 0.016, 4.196], [13.227, 13.024, 0.21], [4.488, 10.222, 7.188], [7.782, 11.811, 13.216], [3.306, 11.54, 8.203], [13.836, 7.687, 0.146], [9.595, 0.759, 6.21], [13.017, 9.433, 13.703], [11.652, 9.223, 5.477], [8.993, 8.492, 0.178], [3.83, 12.375, 4.227], [4.663, 8.89, 0.875], [8.202, 4.179, 5.853], [9.963, 11.699, 6.904], [3.841, 1.136, 9.48], [7.858, 13.057, 0.542], [9.721, 11.229, 12.75], [4.994, 8.892, 11.182], [2.102, 0.071, 0.357], [8.693, 1.268, 4.458], [11.404, 3.387, 7.354], [5.5, 9.499, 3.98], [12.353, 3.145, 10.824], [4.021, 14.245, 0.785], [12.309, 0.149, 8.706], [5.603, 7.968, 9.481], [10.66, 9.801, 7.181], [9.245, 9.58, 3.291], [2.653, 11.327, 13.697], [5.814, 5.001, 3.772], [1.77, 10.57, 1.169], [13.72, 7.562, 10.639], [11.714, 13.264, 1.599], [5.231, 14.124, 10.355], [13.112, 2.26, 4.787], [8.463, 1.488, 7.808], [8.957, 6.657, 1.051], [11.51, 6.314, 12.666], [4.887, 2.397, 8.284], [0.389, 9.078, 7.749], [13.929, 10.958, 7.414], [10.111, 9.7, 1.453], [8.186, 14.158, 9.01], [9.82, 5.573, 11.735], [7.843, 4.961, 4.008], [6.414, 8.132, 5.162], [3.007, 0.484, 6.191], [11.445, 5.234, 8.386], [2.028, 5.275, 3.694], [12.604, 2.775, 0.265], [0.623, 2.965, 8.133], [12.696, 6.902, 1.65], [8.445, 7.027, 11.576], [0.222, 5.723, 10.486], [6.268, 9.146, 2.072], [2.332, 3.596, 12.064], [1.156, 14.097, 6.838], [10.595, 2.113, 10.964], [7.254, 3.59, 12.603], [5.374, 5.61, 0.329], [13.686, 5.694, 5.632]], "Se": [[4.812, 5.587, 12.356], [1.248, 6.783, 5.078], [14.184, 3.317, 1.683], [2.003, 11.127, 4.572], [4.55, 12.033, 0.053], [6.423, 1.852, 13.591], [7.569, 3.413, 10.398], [7.929, 12.307, 3.937], [2.469, 3.622, 5.107], [7.888, 11.449, 6.129], [8.339, 5.921, 7.231], [5.125, 6.358, 5.421], [8.476, 0.822, 0.065], [0.954, 9.005, 9.894], [12.778, 12.728, 3.438], [10.703, 3.562, 1.087], [3.875, 6.832, 1.236], [0.83, 1.862, 11.958], [4.012, 8.216, 7.969], [1.009, 5.202, 12.604], [9.783, 11.537, 10.577], [3.49, 7.423, 12.008], [9.222, 8.084, 9.705], [5.588, 4.176, 9.381]]}}, "run_times": ["melt and quench on a learned NEP in LAMMPS, and an anneal on PET-MAD-S 1.6, 6 runs (100 atoms): 1,239 to 1,314 s each on 4 vCPUs (AMD EPYC).", "r²SCAN+rVV10 relaxation in VASP, 6 runs (100 atoms): 694 to 5,906 s each on 16 vCPUs (AMD EPYC, Intel Xeon).", "r²SCAN response to a field in VASP, 3 runs (100 atoms): 1,392 to 2,053 s each on 16 vCPUs (AMD EPYC).", "r²SCAN+rVV10 force constants in VASP, 3 runs (100 atoms): 490 to 760 s each on 16 vCPUs (AMD EPYC, Intel Xeon).", "r²SCAN+rVV10 elastic constants in VASP, 5 runs (100 atoms): 731 to 6,414 s each on 16 vCPUs (AMD EPYC).", "HSE06 levels in VASP, 4 runs (100 atoms): 164 to 1,217 s each on 16 vCPUs (AMD EPYC, Intel Xeon).", "r²SCAN optical spectrum in VASP, 4 runs (100 atoms): 669 to 2,132 s each on 16 vCPUs (AMD EPYC).", "r²SCAN+rVV10 elastic constants in VASP, with no result: 922 s on 16 vCPUs (Intel Xeon).", "r²SCAN response to a field in VASP, with no result: 651 s on 16 vCPUs (Intel Xeon)."]}